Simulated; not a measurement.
{"material": "amorphous SiO₂/largely crystalline HfO₂ with an oxide layer of 75% Nb and 25% Be", "family": "dipole layers between amorphous silica and largely crystalline hafnia", "design": {"dopant": "Nb", "codopant": "Be", "share": 25}, "added_cations_1e14_per_cm2": {"Be": 1.81, "Nb": 5.44}, "method": "Learned potentials made this structure. NEP89 quenched the two films, and PET-MAD relaxed them, and then, with every mass set to 25 u, melted the middle of the stack at 5000 K, held it at 3200 K for 4.5 ps, cooled it to 1400 K in 9 ps and then to 100 K, and relaxed it. r²SCAN at 500 eV (PAW, Γ point, dipole correction) then relaxed it for up to 12 steps, towards 0.12 eV/Å. Atoms tagged 0 stayed where the potentials put them, and those tagged 2 moved as one body. The undoped stacks' and crystalline oxides' values were calculated beforehand in the DFT code, with the same PAW files. A threshold shift is the vacuum step of a blank, which is the same stack with a layer of HfO₂, less this stack's.", "check_against_measurements": "This method missed its check: for six elements, differences between mean shifts were 0.32 V off, where 0.25 was allowed and predicting no change gives 0.44. That supports a large change's direction, and not its size. The other quantities are unchecked. No measured shift was compared for Be. No measured shift was compared for Nb.", "limits": "There is no silicon channel, gate metal or fixed charge, and the layer was put at the interface by hand. The potentials have no explicit long-range electrostatics. PET-MAD's energies favour large dipoles more than r²SCAN's do, so it probably exaggerates differences between layers. The slab's free faces can set its gap. The melt's height is fixed by an assumed volume for each oxide, which the added thickness mostly repeats.", "note": "This is one small glass. Its step scatters from glass to glass by 0.6 to 1.2 V, depending on the layer, so only the mean of many is a prediction. A state's shares are as the DFT code divides it among the atoms, and another division would give other shares.", "zero_of_the_shifts": "The blank only adds HfO₂ to HfO₂, which should shift nothing, yet its vacuum step lies 0.26 ± 0.05 V from that of the stack with no layer, for an unknown cause. So the zero of these shifts is unsure by about that much, and those from the blank were mostly more negative than the measured ones. This layer's mean shift is negative from the blank and positive from the stack with no layer, so the calculation doesn't show which way it moves a threshold.", "threshold_shift_of_all_cells_V": {"mean": -0.161, "standard_error": 0.064, "cells": 128, "mean_from_the_stack_with_no_layer": 0.104}, "r2SCAN": {"vacuum_step_hafnia_less_silica_eV": -0.795, "slab_gap_eV": 3.069, "highest_filled_state_shares": {"O": 0.95, "Si": 0.01, "Hf": 0.04, "Be": 0.0, "Nb": 0.0}, "lowest_empty_state_shares": {"O": 0.33, "Si": 0.01, "Hf": 0.03, "Be": 0.0, "Nb": 0.63}, "threshold_shift_V": -0.472, "largest_force_left_eV_per_angstrom": 0.06, "dopants": {"Be": {"effective_coordination_number": 3.41, "oxygen_bond_angstrom": 1.604, "share_of_its_oxygens_on_Si": 0.0, "share_of_its_oxygens_on_Hf": 1.0}, "Nb": {"effective_coordination_number": 4.73, "oxygen_bond_angstrom": 1.917, "share_of_its_oxygens_on_Si": 0.22, "share_of_its_oxygens_on_Hf": 0.61}}, "Si_O_Si_bridges": 41, "oxygens_on_one_Si": 14, "O_O_bonds": 0}, "structure_from_the_learned_potentials": {"cell_angstrom": [10.5, 10.5, 29.0], "elements": "O O Si O O O O O O Si Si O Si Si Si O O O Si O O O Si O O O Si Si O O Si O O O Si O Si O O Si O O O O O Si O Si O Si Si O O Si Si Si O O O O O Si O O O O Si Si O O O O Hf O O Hf Hf O O Hf O O O Hf O O O O O O O O O Hf O O O Hf Hf O O Hf O Hf O O Hf O Hf O Hf O O O Hf O Hf Hf O O O O O Hf Hf O Hf Hf Hf Hf O O O O O O Hf O O O O Hf O O Be O O O O Nb Be O O O O O O O Nb O O Nb O O O O Nb Nb Nb", "tags": "0111101110000010111110111110000101101110001000100110001101101110110101012112212111112221121122221122211112222121211112222211211211111122112222221111111111111111111111111", "positions_angstrom": [[4.499, 5.243, 7.944], [1.876, 2.116, 9.532], [5.531, 1.578, 11.173], [5.915, 8.29, 12.048], [3.864, 5.728, 15.162], [5.368, 9.921, 7.774], [6.159, 1.16, 9.747], [9.445, 0.705, 9.384], [10.302, 6.613, 10.042], [0.792, 3.009, 8.595], [7.914, 2.068, 6.32], [8.447, 5.785, 8.454], [2.76, 0.124, 5.58], [0.438, 2.083, 5.81], [8.801, 6.931, 9.504], [2.792, 8.955, 5.167], [3.908, 4.11, 13.066], [8.754, 8.424, 8.808], [1.253, 6.532, 10.76], [7.69, 6.842, 10.68], [0.258, 9.243, 10.148], [0.823, 3.657, 5.425], [5.914, 9.544, 13.046], [8.259, 9.595, 11.07], [8.126, 5.655, 17.854], [0.175, 2.18, 11.605], [2.723, 0.863, 10.257], [3.788, 9.513, 7.968], [1.086, 4.467, 7.876], [6.609, 2.054, 5.315], [2.963, 7.455, 5.998], [2.492, 6.308, 9.71], [4.731, 3.863, 5.69], [5.977, 0.455, 12.247], [4.035, 5.781, 9.432], [4.02, 1.155, 5.162], [4.947, 4.332, 11.86], [1.047, 6.702, 15.552], [6.875, 4.605, 15.338], [8.201, 5.135, 6.997], [9.337, 1.757, 5.567], [6.716, 5.608, 6.428], [1.978, 0.093, 11.48], [8.079, 3.522, 7.024], [2.84, 0.066, 7.199], [6.01, 0.874, 8.19], [5.101, 6.932, 9.918], [5.057, 2.26, 5.848], [9.622, 5.495, 6.226], [9.47, 1.956, 10.416], [4.876, 9.103, 15.579], [3.342, 8.028, 7.475], [1.396, 0.926, 5.12], [5.08, 5.308, 6.415], [0.952, 9.348, 11.607], [6.156, 6.958, 11.178], [7.493, 1.018, 7.511], [4.628, 9.476, 14.007], [5.837, 5.669, 12.114], [1.676, 6.366, 6.014], [4.186, 4.517, 10.434], [5.608, 8.723, 19.321], [9.918, 3.212, 9.468], [4.261, 6.503, 5.617], [3.372, 10.059, 9.464], [8.291, 1.795, 11.473], [0.707, 5.04, 6.364], [9.229, 9.634, 9.799], [0.707, 1.94, 7.392], [3.934, 1.63, 10.993], [5.08, 1.998, 7.461], [7.5, 0.362, 18.018], [9.056, 4.724, 22.341], [5.69, 10.152, 20.118], [8.685, 1.369, 14.396], [3.804, 2.137, 23.447], [7.304, 2.138, 23.449], [5.651, 7.507, 20.44], [5.553, 6.086, 23.822], [8.938, 9.161, 18.514], [4.157, 8.374, 18.737], [8.915, 10.321, 20.202], [8.921, 4.933, 20.152], [8.636, 0.173, 12.71], [0.3, 8.86, 22.065], [9.057, 3.281, 23.871], [3.804, 8.859, 22.062], [4.09, 3.302, 18.382], [5.484, 2.244, 20.286], [3.808, 6.138, 21.863], [3.993, 2.474, 15.52], [8.961, 7.573, 19.963], [7.298, 8.858, 22.064], [9.048, 9.972, 22.348], [7.302, 6.139, 21.863], [9.049, 0.838, 23.821], [2.103, 4.196, 16.37], [0.194, 6.51, 19.77], [5.552, 9.976, 22.351], [7.308, 3.609, 22.055], [2.053, 3.279, 23.864], [0.322, 1.191, 19.722], [2.138, 5.105, 20.134], [5.21, 2.015, 17.06], [0.227, 5.144, 18.234], [0.304, 6.14, 21.862], [5.556, 4.726, 22.34], [5.553, 0.841, 23.828], [0.301, 7.383, 23.451], [8.938, 9.604, 16.409], [3.802, 7.384, 23.451], [5.548, 6.09, 18.126], [9.048, 8.527, 23.876], [5.557, 4.914, 20.222], [9.078, 3.685, 18.291], [1.77, 7.728, 19.727], [7.25, 6.297, 19.704], [0.302, 2.136, 23.445], [2.052, 6.084, 23.818], [3.806, 3.608, 22.053], [2.052, 0.837, 23.818], [0.3, 0.889, 21.862], [3.373, 8.607, 16.08], [7.248, 1.311, 19.795], [7.299, 7.383, 23.452], [6.588, 2.116, 15.52], [2.009, 3.913, 18.448], [2.052, 9.971, 22.346], [6.643, 6.225, 16.476], [3.922, 6.517, 19.661], [6.976, 8.298, 18.497], [9.006, 2.295, 19.8], [2.174, 10.344, 20.231], [0.39, 9.996, 18.606], [3.81, 0.889, 21.864], [2.052, 8.526, 23.874], [3.738, 1.312, 19.826], [6.746, 3.009, 18.349], [7.3, 0.889, 21.865], [0.304, 3.609, 22.051], [5.549, 8.53, 23.88], [2.056, 4.723, 22.34], [9.052, 6.086, 23.82], [5.555, 3.283, 23.866], [5.493, 3.576, 19.35], [10.196, 7.576, 17.845], [2.067, 2.379, 19.9], [1.474, 3.246, 13.952], [2.878, 6.068, 17.889], [8.196, 3.25, 15.153], [1.597, 9.213, 19.342], [5.734, 10.362, 16.19], [4.166, 0.688, 18.028], [9.187, 3.932, 13.483], [8.708, 2.158, 16.706], [5.776, 7.785, 15.682], [5.925, 3.043, 11.73], [10.401, 9.781, 12.759], [0.307, 3.714, 12.644], [0.382, 2.646, 18.212], [1.05, 5.196, 11.735], [2.8, 6.803, 16.213], [1.554, 7.817, 11.736], [9.486, 4.361, 16.151], [8.484, 6.943, 15.647], [7.299, 9.699, 13.946], [3.101, 3.872, 14.831], [7.749, 0.398, 15.986], [9.896, 6.275, 16.518]]}, "structure_after_r2SCAN": {"cell_angstrom": [10.5, 10.5, 29.0], "elements": "O O Si O O O O O O Si Si O Si Si Si O O O Si O O O Si O O O Si Si O O Si O O O Si O Si O O Si O O O O O Si O Si O Si Si O O Si Si Si O O O O O Si O O O O Si Si O O O O Hf O O Hf Hf O O Hf O O O Hf O O O O O O O O O Hf O O O Hf Hf O O Hf O Hf O O Hf O Hf O Hf O O O Hf O Hf Hf O O O O O Hf Hf O Hf Hf Hf Hf O O O O O O Hf O O O O Hf O O Be O O O O Nb Be O O O O O O O Nb O O Nb O O O O Nb Nb Nb", "tags": "0111101110000010111110111110000101101110001000100110001101101110110101012112212111112221121122221122211112222121211112222211211211111122112222221111111111111111111111111", "positions_angstrom": [[4.499, 5.243, 7.944], [1.891, 2.104, 9.52], [5.571, 1.533, 11.164], [6.024, 8.236, 12.043], [4.149, 5.647, 15.237], [5.368, 9.921, 7.774], [6.218, 1.117, 9.745], [9.521, 0.684, 9.454], [10.411, 6.556, 10.034], [0.792, 3.009, 8.595], [7.914, 2.068, 6.32], [8.447, 5.785, 8.454], [2.76, 0.124, 5.58], [0.438, 2.083, 5.81], [8.903, 6.895, 9.518], [2.792, 8.955, 5.167], [4.093, 4.05, 13.124], [8.87, 8.412, 8.877], [1.354, 6.488, 10.781], [7.826, 6.802, 10.719], [0.385, 9.236, 10.204], [0.823, 3.657, 5.425], [6.066, 9.5, 13.03], [8.429, 9.571, 11.189], [8.488, 5.736, 17.996], [0.306, 2.142, 11.649], [2.763, 0.87, 10.251], [3.788, 9.513, 7.968], [1.086, 4.467, 7.876], [6.609, 2.054, 5.315], [2.963, 7.455, 5.998], [2.589, 6.261, 9.733], [4.731, 3.863, 5.69], [5.919, 0.386, 12.226], [4.128, 5.742, 9.465], [4.02, 1.155, 5.162], [5.083, 4.282, 11.879], [1.385, 6.675, 15.68], [7.2, 4.576, 15.535], [8.201, 5.135, 6.997], [9.337, 1.757, 5.567], [6.716, 5.608, 6.428], [2.107, 0.08, 11.517], [8.079, 3.522, 7.024], [2.84, 0.066, 7.199], [6.01, 0.874, 8.19], [5.23, 6.866, 9.927], [5.057, 2.26, 5.848], [9.622, 5.495, 6.226], [9.564, 1.935, 10.493], [5.19, 9.044, 15.646], [3.342, 8.028, 7.475], [1.396, 0.926, 5.12], [5.08, 5.308, 6.415], [1.109, 9.312, 11.652], [6.284, 6.902, 11.191], [7.493, 1.018, 7.511], [4.859, 9.39, 14.092], [5.986, 5.606, 12.12], [1.676, 6.366, 6.014], [4.29, 4.486, 10.471], [5.945, 8.788, 19.464], [9.95, 3.194, 9.514], [4.261, 6.503, 5.617], [3.381, 10.051, 9.458], [8.418, 1.747, 11.584], [0.707, 5.04, 6.364], [9.346, 9.61, 9.882], [0.707, 1.94, 7.392], [3.986, 1.675, 10.918], [5.08, 1.998, 7.461], [7.751, 0.451, 18.134], [9.391, 4.8, 22.478], [6.024, 10.216, 20.26], [8.945, 1.307, 14.548], [4.139, 2.214, 23.584], [7.639, 2.215, 23.586], [6.001, 7.574, 20.583], [5.888, 6.163, 23.959], [9.28, 9.197, 18.658], [4.498, 8.422, 18.88], [9.226, 10.394, 20.319], [9.259, 5.005, 20.286], [8.871, 0.154, 12.821], [0.635, 8.937, 22.202], [9.392, 3.358, 24.008], [4.139, 8.936, 22.199], [4.436, 3.372, 18.519], [5.814, 2.32, 20.432], [4.143, 6.215, 22.0], [4.323, 2.47, 15.634], [9.308, 7.646, 20.099], [7.633, 8.935, 22.201], [9.384, 10.049, 22.486], [7.637, 6.216, 22.0], [9.384, 0.915, 23.958], [2.41, 4.166, 16.484], [0.55, 6.565, 19.902], [5.887, 10.053, 22.488], [7.644, 3.686, 22.192], [2.388, 3.356, 24.002], [0.652, 1.262, 19.859], [2.46, 5.179, 20.26], [5.523, 2.107, 17.22], [0.572, 5.199, 18.357], [0.639, 6.217, 21.999], [5.892, 4.803, 22.477], [5.888, 0.918, 23.965], [0.636, 7.46, 23.588], [9.219, 9.596, 16.545], [4.138, 7.461, 23.588], [5.912, 6.152, 18.268], [9.383, 8.604, 24.013], [5.887, 4.981, 20.36], [9.407, 3.749, 18.431], [2.09, 7.807, 19.845], [7.6, 6.371, 19.845], [0.637, 2.213, 23.582], [2.387, 6.161, 23.955], [4.141, 3.685, 22.19], [2.387, 0.914, 23.955], [0.635, 0.966, 21.999], [3.704, 8.571, 16.218], [7.576, 1.389, 19.939], [7.634, 7.46, 23.59], [6.907, 2.105, 15.703], [2.33, 3.971, 18.575], [2.387, 10.048, 22.483], [6.998, 6.23, 16.608], [4.281, 6.564, 19.784], [7.314, 8.372, 18.636], [9.341, 2.363, 19.942], [2.514, 10.416, 20.358], [0.714, 10.061, 18.752], [4.145, 0.966, 22.001], [2.387, 8.604, 24.011], [4.075, 1.38, 19.974], [7.099, 3.103, 18.513], [7.635, 0.966, 22.002], [0.639, 3.686, 22.188], [5.884, 8.607, 24.017], [2.391, 4.8, 22.477], [9.388, 6.163, 23.957], [5.89, 3.36, 24.003], [5.841, 3.644, 19.494], [10.53, 7.625, 17.965], [2.4, 2.453, 20.034], [1.719, 3.189, 14.027], [3.242, 6.069, 18.005], [8.525, 3.222, 15.32], [1.934, 9.287, 19.468], [6.06, 10.283, 16.262], [4.543, 0.748, 18.176], [9.467, 3.873, 13.609], [9.064, 2.171, 16.842], [6.063, 7.705, 15.736], [6.032, 2.979, 11.71], [10.605, 9.712, 12.851], [0.546, 3.653, 12.716], [0.707, 2.702, 18.353], [1.182, 5.164, 11.776], [3.146, 6.768, 16.307], [1.689, 7.771, 11.745], [9.798, 4.394, 16.285], [8.816, 6.961, 15.752], [7.469, 9.674, 13.878], [3.362, 3.813, 14.923], [8.012, 0.38, 16.158], [10.22, 6.313, 16.65]]}, "run_times": ["melt and quench of 2 cells with the learned potential PET-MAD, 64 runs (169 atoms): 3,645 to 6,798 s each on 4 vCPUs (AMD EPYC).", "r²SCAN relaxation, 128 runs (169 atoms): 113 to 1,267 s each on 16 vCPUs (AMD EPYC, Intel Xeon).", "HSE06 single point, 4 runs (169 atoms): 490 to 841 s each on 16 vCPUs (AMD EPYC, Intel Xeon)."]}